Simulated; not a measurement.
{"formula": "ScVO4", "space_group": "I4_1/a", "property": "point defect", "of": {"defect": "Mg on Sc's site"}, "method": {"name": "DD-RSH-CAM supercell at one k-point, with the atoms held where r²SCAN left them after a search in PBEsol, and corrected for its size", "program": "VASP 6.6.1, with our DFT code for the band gap and the permittivities, and pydefect 0.10.1 for the correction", "known_error": "Four deep acceptors' levels were 0.4 to 1.2 eV deeper than measured."}, "notes": ["Charges from +3 to −1 were calculated, in a supercell of 96 atoms whose images lie 9.7 Å apart. There, at one mean-value k-point, away from Γ, VASP relaxed 13 defect structures with PBEsol, and then, with r²SCAN, the best at each charge that the defect held. A relaxation stops, often at its first step in the second functional, once it is predicted to gain under 4 meV more in the first or 8 meV in the second, and that gain is counted. One that runs out of steps may have up to 50 meV left. The size correction (after Kumagai and Oba) uses a static permittivity of 16 to 25 by axis.", "VASP then ran DD-RSH-CAM on four of the defect's structures and on the perfect cell, with the atoms held. Those are the states that were stable in r²SCAN or might become so, and the hybrid hasn't tested any other charge. The valence-band top is the perfect cell's highest level, moved by r²SCAN's step from its k-point to the true top, and the gap of 4.9 eV is DD-RSH-CAM's by our DFT code. DD-RSH-CAM's share of exact exchange falls from 100% at short range to 18% at long range, which is the inverse of the crystal's electronic permittivity, and is half way between at 0.3 Å. Where a band edge is made of d levels whose shell isn't full, DD-RSH-CAM's gap can be far too wide: by 1 to 3 eV in the monoxides from MnO to NiO (Liu et al., 2020, J. Phys.: Condens. Matter 32, 015502). In our tests it is 0.7 eV too wide in TiO₂, whose shell is empty, and in LiCoO₂, whose cobalt has no moment, it is 6.5 eV where HSE06 gives 4.2.", "This Mg has no valence electron left to give once the defect's charge is −1, so at +1 the further holes are on the host's atoms, some of which may have formed a new bond. Only the nearest neighbours are listed, so longer bonds may be left out.", "The remaining notes are on the crystal's structure and ground state.", "In our tests on thirteen oxides of pentavalent V, the gap in r²SCAN was from 13% narrower than the measured one to 30% wider, and more often wider."], "caution": "Some of these results are doubtful; see the notes after them.", "structure": {"origin_choice": 2, "cell": {"a": 4.851, "c": 10.621}, "sites": [["Sc", "4a", 0, 0.25, 0.125], ["V", "4b", 0, 0.25, 0.625], ["O", "16f", 0.1617, 0.0111, 0.2928]], "relaxed_in": "r²SCAN", "starting_structure": "a calculated one from the Open Quantum Materials Database"}, "values": {"host_band_gap_eV": 4.91, "stable_charges": [1, -1], "transition_levels": [{"charges": "+1/-1", "above_valence_band_eV": 1.59, "below_conduction_band_eV": 3.32}]}, "ground_state": {"method": "r²SCAN", "program": "our DFT code", "energy_above_hull_meV_per_atom": 24, "magnetic_order": "none"}, "notes_on_the_results": {"notes": ["As the Fermi level rises through the gap, the defect's charge goes from +1 to −1. (+1/−1) lies 1.59 eV above the valence-band top and 3.32 eV below the conduction-band bottom. It takes more than one electron at once (negative U), and there the charge 0 lies 0.31 eV higher.", "Counting from the valence-band top, the study from r²SCAN's energies, in HSE06's gap of 4.0 eV, has (+1/−1) at 0.89 eV. That puts (+1/−1) 3.08 eV below HSE06's conduction-band bottom.", "At a charge of −1, it has 8 O at 2.21 to 2.30 Å, where Sc had 8 O at 2.19 to 2.27 Å. At a charge of +1, it has 8 O at 2.09 to 2.51 Å, where Sc had 8 O at 2.19 to 2.27 Å, and lies 0.3 Å off the site, and one O atom has moved 0.9 Å off its site.", "At a charge of 0, DD-RSH-CAM leaves a force of 1.9 eV/Å, net of any in the perfect cell, on an atom of a localised state that misses being stable by 0.31 eV, so that state might gain up to some tenths of an eV by relaxing.", "The remaining notes are on the crystal's structure and ground state.", "The crystal lies 24 meV per atom above another structure of this formula, a measured one (COD 4501809) in space group I4_1/amd."]}, "run_times": {"this_property": ["Our DFT code, r²SCAN DFPT permittivity and Born charges with their ground state (12 atoms, 128 k-points, further k-points of its own for the field's response): 7 s on 16 vCPUs (AMD EPYC).", "Our DFT code, RPA@r²SCAN dielectric matrix at one q-point with its ground state (12 atoms, 9 k-points, 1,122 empty bands, 150 eV screening cutoff): 15 s on 16 vCPUs (AMD EPYC).", "Our DFT code, DD-RSH-CAM single point (12 atoms, 75 k-points): 19 s on 16 vCPUs (AMD EPYC).", "Our DFT code, DD-RSH-CAM's screened stand-in single point with band energies (12 atoms, 75 k-points, bands at 1 k-point): 40 s on 16 vCPUs (AMD EPYC).", "Our DFT code, r²SCAN single point (12 atoms, 75 k-points): 4 s on 4 vCPUs (AMD EPYC).", "Our DFT code, HSE06 single point with band energies (12 atoms, 75 k-points, bands at 1 k-point): 24 s on 16 vCPUs (AMD EPYC).", "Our DFT code, r²SCAN single point with band energies (12 atoms, 147 k-points, bands at 4 k-points): 6 s on 4 vCPUs (AMD EPYC).", "Our DFT code, r²SCAN DFPT Γ-point phonons, permittivity and Born charges with their ground state (12 atoms, 128 k-points, further k-points of its own for the field's response): 15 s on 16 vCPUs (AMD EPYC).", "pydefect, finite-size charge corrections, 22 runs: 2 to 7 s each on 4 vCPUs, summing to 74 s.", "Its runs, timed or not, include those on the perfect crystal, and the semilocal search for the defect's structures."]}}